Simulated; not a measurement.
{"material": "amorphous In₀.₆Zn₀.₄O₁.₃ on GaN", "family": "amorphous insulators on GaN and silicon carbide", "design": {"channel": "GaN", "host": "In", "guest": "Zn", "share": 0.4, "nitrogen": 0}, "what": "one periodic stack of amorphous In₀.₆Zn₀.₄O₁.₃ and GaN(0001), with two interfaces", "formula": "Ga120In34Zn23H18N120O83", "method": "Quenched from the melt with the learned potential PET-MAD, and partly relaxed in r²SCAN with the channel's inner planes held. The barriers use this stack's line-up, HSE06 edges for the channel, and dielectric-dependent PBE0 edges for the vibrating glass. The channel is two mirrored halves, whose backs are capped with hydrogen and face each other across a gap.", "check_against_measurements": {"summary": "Barriers for holes were compared with 18 photoemission values from three groups, mostly of simple oxides on GaN. A change of insulator within one group's values was 0.63 eV off, against 1.03 eV for predicting no change, but among the metal oxides alone it was hardly better than predicting no change. Barriers for electrons failed the same check (1.6 eV off, no better than no change), and oxynitrides, the interface's own dipole and the other properties are unchecked.", "properties": {"barrier for holes": {"bar": "missed, with an error in a change of 0.63 eV, where 0.5 was allowed and predicting no change gives 1.03", "least_change_taken_as_resolved": "0.65 eV"}}, "failed": {"barrier for electrons": "an error in a change of 1.63 eV, against a bar of 0.50 and 1.60 for predicting no change"}}, "known_limit": "Against 12 measured cases on GaN and SiC, ten of this method's conduction edges were within about 0.8 eV, as often high as low. MgO's was about 3 eV too low, and that of an oxide of Al and Ti 1.5 eV too high. So a change in the barrier for electrons between insulators was no better than predicting none.", "caveats": ["By our own rule, a cell is partly crystallised if its cations' strongest Bragg peak is over half a perfect crystal's. Glassy ones have 0.15 to 0.4 of it, and some lie between.", "The hybrid's gaps of these glasses can miss those of real films by about 2 eV either way. Silica's is 9.9 eV against a measured 8.9 (Afanas'ev and Stesmans, 2000), and MgO's barriers on GaN are 2.3 eV for holes and 0.1 for electrons, against a measured 1.2 and 2.8 (Supardan and colleagues, 2019)."], "quench_ps": 14.1, "partly_crystallised": false, "strongest_bragg_peak_of_the_cations": 0.261, "barriers_ev": {"electrons": -1.492, "holes": 0.664}, "r2scan_gap_at_one_k_point_ev": 1.543, "largest_force_left_ev_angstrom": 0.066, "structure_from_learned_potential": {"lattice_angstrom": [[9.567, 5.524, 0.0], [-9.567, 5.524, 0.0], [0.0, 0.0, 47.544]], "sites_fractional": [["Ga", 0.9969, 0.4997, 0.589], ["Ga", 0.1648, 0.8305, 0.5906], ["Ga", 0.9978, 0.9984, 0.5903], ["Ga", 0.1637, 0.3296, 0.5895], ["Ga", 0.331, 0.6631, 0.5893], ["Ga", 0.3321, 0.1651, 0.5895], ["Ga", 0.4975, 0.499, 0.5897], ["Ga", 0.665, 0.8322, 0.5905], ["Ga", 0.498, 0.9989, 0.5902], ["Ga", 0.6647, 0.3307, 0.5894], ["Ga", 0.833, 0.6662, 0.5897], ["Ga", 0.8327, 0.1663, 0.5917], ["N", 0.1658, 0.666, 0.5762], ["N", 0.3313, 0.9979, 0.5767], ["N", 0.1647, 0.1636, 0.5764], ["N", 0.3308, 0.4968, 0.5761], ["N", 0.4986, 0.8318, 0.5769], ["N", 0.4982, 0.3324, 0.5764], ["N", 0.6652, 0.6662, 0.5768], ["N", 0.8313, 0.9993, 0.5772], ["N", 0.6659, 0.1642, 0.5768], ["N", 0.8297, 0.4987, 0.576], ["N", 0.9996, 0.8326, 0.5767], ["N", 0.9974, 0.3312, 0.5766], ["Ga", 0.1666, 0.6669, 0.5355], ["Ga", 0.333, 0.9995, 0.5357], ["Ga", 0.1663, 0.1661, 0.5356], ["Ga", 0.333, 0.4995, 0.5354], ["Ga", 0.5001, 0.8333, 0.5358], ["Ga", 0.4998, 0.3333, 0.5355], ["Ga", 0.6666, 0.6668, 0.5357], ["Ga", 0.8331, 0.0002, 0.536], ["Ga", 0.667, 0.1662, 0.5358], ["Ga", 0.8328, 0.5, 0.5354], ["Ga", 0.0003, 0.8334, 0.5357], ["Ga", 0.9993, 0.3327, 0.5357], ["N", 0.0, 0.5, 0.5221], ["N", 0.1667, 0.8333, 0.5221], ["N", 0.0, 0.0, 0.5221], ["N", 0.1667, 0.3333, 0.5221], ["N", 0.3333, 0.6667, 0.5221], ["N", 0.3333, 0.1667, 0.5221], ["N", 0.5, 0.5, 0.5221], ["N", 0.6667, 0.8333, 0.5221], ["N", 0.5, 0.0, 0.5221], ["N", 0.6667, 0.3333, 0.5221], ["N", 0.8333, 0.6667, 0.5221], ["N", 0.8333, 0.1667, 0.5221], ["Ga", 0.0, 0.5, 0.4809], ["Ga", 0.1667, 0.8333, 0.4809], ["Ga", 0.0, 0.0, 0.4809], ["Ga", 0.1667, 0.3333, 0.4809], ["Ga", 0.3333, 0.6667, 0.4809], ["Ga", 0.3333, 0.1667, 0.4809], ["Ga", 0.5, 0.5, 0.4809], ["Ga", 0.6667, 0.8333, 0.4809], ["Ga", 0.5, 0.0, 0.4809], ["Ga", 0.6667, 0.3333, 0.4809], ["Ga", 0.8333, 0.6667, 0.4809], ["Ga", 0.8333, 0.1667, 0.4809], ["N", 0.1667, 0.6667, 0.4674], ["N", 0.3333, 1.0, 0.4674], ["N", 0.1667, 0.1667, 0.4674], ["N", 0.3333, 0.5, 0.4674], ["N", 0.5, 0.8333, 0.4674], ["N", 0.5, 0.3333, 0.4674], ["N", 0.6667, 0.6667, 0.4674], ["N", 0.8333, 1.0, 0.4674], ["N", 0.6667, 0.1667, 0.4674], ["N", 0.8333, 0.5, 0.4674], ["N", 0.0, 0.8333, 0.4674], ["N", 1.0, 0.3333, 0.4674], ["Ga", 0.1667, 0.6667, 0.4263], ["Ga", 0.3333, 1.0, 0.4263], ["Ga", 0.1667, 0.1667, 0.4263], ["Ga", 0.3333, 0.5, 0.4263], ["Ga", 0.5, 0.8333, 0.4263], ["Ga", 0.5, 0.3333, 0.4263], ["Ga", 0.6667, 0.6667, 0.4263], ["Ga", 0.8333, 1.0, 0.4263], ["Ga", 0.6667, 0.1667, 0.4263], ["Ga", 0.8333, 0.5, 0.4263], ["Ga", 0.0, 0.8333, 0.4263], ["Ga", 1.0, 0.3333, 0.4263], ["N", 0.0, 0.5, 0.4128], ["N", 0.1667, 0.8333, 0.4128], ["N", 0.0, 0.0, 0.4128], ["N", 0.1667, 0.3333, 0.4128], ["N", 0.3333, 0.6667, 0.4128], ["N", 0.3333, 0.1667, 0.4128], ["N", 0.5, 0.5, 0.4128], ["N", 0.6667, 0.8333, 0.4128], ["N", 0.5, 0.0, 0.4128], ["N", 0.6667, 0.3333, 0.4128], ["N", 0.8333, 0.6667, 0.4128], ["N", 0.8333, 0.1667, 0.4128], ["Ga", 0.0, 0.5, 0.3716], ["Ga", 0.1667, 0.8333, 0.3716], ["Ga", 0.0, 0.0, 0.3716], ["Ga", 0.1667, 0.3333, 0.3716], ["Ga", 0.3333, 0.6667, 0.3716], ["Ga", 0.3333, 0.1667, 0.3716], ["Ga", 0.5, 0.5, 0.3716], ["Ga", 0.6667, 0.8333, 0.3716], ["Ga", 0.5, 0.0, 0.3716], ["Ga", 0.6667, 0.3333, 0.3716], ["Ga", 0.8333, 0.6667, 0.3716], ["Ga", 0.8333, 0.1667, 0.3716], ["N", 0.1667, 0.6667, 0.3582], ["N", 0.3333, 1.0, 0.3582], ["N", 0.1667, 0.1667, 0.3582], ["N", 0.3333, 0.5, 0.3582], ["N", 0.5, 0.8333, 0.3582], ["N", 0.5, 0.3333, 0.3582], ["N", 0.6667, 0.6667, 0.3582], ["N", 0.8333, 1.0, 0.3582], ["N", 0.6667, 0.1667, 0.3582], ["N", 0.8333, 0.5, 0.3582], ["N", 0.0, 0.8333, 0.3582], ["N", 1.0, 0.3333, 0.3582], ["H", 0.3333, 1.0, 0.3367], ["H", 0.1667, 0.1667, 0.3367], ["H", 0.3333, 0.5, 0.3367], ["H", 0.5, 0.8333, 0.3367], ["H", 0.6667, 0.6667, 0.3367], ["H", 0.6667, 0.1667, 0.3367], ["H", 0.8333, 0.5, 0.3367], ["H", 0.0, 0.8333, 0.3367], ["H", 1.0, 0.3333, 0.3367], ["Ga", 0.0024, 0.5021, 0.001], ["Ga", 0.1689, 0.834, 0.0002], ["Ga", 0.9985, 0.0013, 0.002], ["Ga", 0.1728, 0.3368, 0.0015], ["Ga", 0.3345, 0.6678, 0.0006], ["Ga", 0.3368, 0.17, 0.0003], ["Ga", 0.5024, 0.5001, 0.9982], ["Ga", 0.6638, 0.8326, 0.9987], ["Ga", 0.5019, 0.0028, 0.9986], ["Ga", 0.6669, 0.3323, 0.9991], ["Ga", 0.8343, 0.666, 0.0012], ["Ga", 0.836, 0.1708, 0.9973], ["N", 0.1684, 0.6684, 0.014], ["N", 0.3348, 0.0014, 0.0133], ["N", 0.1681, 0.1668, 0.014], ["N", 0.3393, 0.5039, 0.0139], ["N", 0.5005, 0.8359, 0.013], ["N", 0.503, 0.3356, 0.0133], ["N", 0.6671, 0.6678, 0.0132], ["N", 0.83, 0.0015, 0.0126], ["N", 0.6694, 0.1672, 0.0126], ["N", 0.8334, 0.4983, 0.0136], ["N", 0.0021, 0.8348, 0.0137], ["N", 0.0022, 0.3343, 0.0134], ["Ga", 0.1671, 0.667, 0.0548], ["Ga", 0.3339, 0.0002, 0.0543], ["Ga", 0.1674, 0.1668, 0.0549], ["Ga", 0.3349, 0.5009, 0.0546], ["Ga", 0.5005, 0.8341, 0.0541], ["Ga", 0.5008, 0.3342, 0.0542], ["Ga", 0.6661, 0.6667, 0.0541], ["Ga", 0.832, 0.0004, 0.054], ["Ga", 0.6673, 0.1667, 0.0538], ["Ga", 0.8329, 0.4992, 0.0545], ["Ga", 0.0005, 0.8334, 0.0547], ["Ga", 0.9997, 0.3328, 0.0543], ["N", 0.0, 0.5, 0.0681], ["N", 0.1667, 0.8333, 0.0681], ["N", 0.0, 0.0, 0.0681], ["N", 0.1667, 0.3333, 0.0681], ["N", 0.3333, 0.6667, 0.0681], ["N", 0.3333, 0.1667, 0.0681], ["N", 0.5, 0.5, 0.0681], ["N", 0.6667, 0.8333, 0.0681], ["N", 0.5, 0.0, 0.0681], ["N", 0.6667, 0.3333, 0.0681], ["N", 0.8333, 0.6667, 0.0681], ["N", 0.8333, 0.1667, 0.0681], ["Ga", 0.0, 0.5, 0.1093], ["Ga", 0.1667, 0.8333, 0.1093], ["Ga", 0.0, 0.0, 0.1093], ["Ga", 0.1667, 0.3333, 0.1093], ["Ga", 0.3333, 0.6667, 0.1093], ["Ga", 0.3333, 0.1667, 0.1093], ["Ga", 0.5, 0.5, 0.1093], ["Ga", 0.6667, 0.8333, 0.1093], ["Ga", 0.5, 0.0, 0.1093], ["Ga", 0.6667, 0.3333, 0.1093], ["Ga", 0.8333, 0.6667, 0.1093], ["Ga", 0.8333, 0.1667, 0.1093], ["N", 0.1667, 0.6667, 0.1227], ["N", 0.3333, 1.0, 0.1227], ["N", 0.1667, 0.1667, 0.1227], ["N", 0.3333, 0.5, 0.1227], ["N", 0.5, 0.8333, 0.1227], ["N", 0.5, 0.3333, 0.1227], ["N", 0.6667, 0.6667, 0.1227], ["N", 0.8333, 1.0, 0.1227], ["N", 0.6667, 0.1667, 0.1227], ["N", 0.8333, 0.5, 0.1227], ["N", 0.0, 0.8333, 0.1227], ["N", 1.0, 0.3333, 0.1227], ["Ga", 0.1667, 0.6667, 0.1639], ["Ga", 0.3333, 1.0, 0.1639], ["Ga", 0.1667, 0.1667, 0.1639], ["Ga", 0.3333, 0.5, 0.1639], ["Ga", 0.5, 0.8333, 0.1639], ["Ga", 0.5, 0.3333, 0.1639], ["Ga", 0.6667, 0.6667, 0.1639], ["Ga", 0.8333, 1.0, 0.1639], ["Ga", 0.6667, 0.1667, 0.1639], ["Ga", 0.8333, 0.5, 0.1639], ["Ga", 0.0, 0.8333, 0.1639], ["Ga", 1.0, 0.3333, 0.1639], ["N", 0.0, 0.5, 0.1773], ["N", 0.1667, 0.8333, 0.1773], ["N", 0.0, 0.0, 0.1773], ["N", 0.1667, 0.3333, 0.1773], ["N", 0.3333, 0.6667, 0.1773], ["N", 0.3333, 0.1667, 0.1773], ["N", 0.5, 0.5, 0.1773], ["N", 0.6667, 0.8333, 0.1773], ["N", 0.5, 0.0, 0.1773], ["N", 0.6667, 0.3333, 0.1773], ["N", 0.8333, 0.6667, 0.1773], ["N", 0.8333, 0.1667, 0.1773], ["Ga", 0.0, 0.5, 0.2185], ["Ga", 0.1667, 0.8333, 0.2185], ["Ga", 0.0, 0.0, 0.2185], ["Ga", 0.1667, 0.3333, 0.2185], ["Ga", 0.3333, 0.6667, 0.2185], ["Ga", 0.3333, 0.1667, 0.2185], ["Ga", 0.5, 0.5, 0.2185], ["Ga", 0.6667, 0.8333, 0.2185], ["Ga", 0.5, 0.0, 0.2185], ["Ga", 0.6667, 0.3333, 0.2185], ["Ga", 0.8333, 0.6667, 0.2185], ["Ga", 0.8333, 0.1667, 0.2185], ["N", 0.1667, 0.6667, 0.232], ["N", 0.3333, 1.0, 0.232], ["N", 0.1667, 0.1667, 0.232], ["N", 0.3333, 0.5, 0.232], ["N", 0.5, 0.8333, 0.232], ["N", 0.5, 0.3333, 0.232], ["N", 0.6667, 0.6667, 0.232], ["N", 0.8333, 1.0, 0.232], ["N", 0.6667, 0.1667, 0.232], ["N", 0.8333, 0.5, 0.232], ["N", 0.0, 0.8333, 0.232], ["N", 1.0, 0.3333, 0.232], ["H", 0.3333, 1.0, 0.2534], ["H", 0.1667, 0.1667, 0.2534], ["H", 0.3333, 0.5, 0.2534], ["H", 0.5, 0.8333, 0.2534], ["H", 0.6667, 0.6667, 0.2534], ["H", 0.6667, 0.1667, 0.2534], ["H", 0.8333, 0.5, 0.2534], ["H", 0.0, 0.8333, 0.2534], ["H", 1.0, 0.3333, 0.2534], ["O", 0.2913, 0.704, 0.7308], ["O", 0.2328, 0.9556, 0.843], ["In", 0.182, 0.513, 0.7036], ["In", 0.2348, 0.9373, 0.7686], ["In", 0.1487, 0.9005, 0.8826], ["O", 0.8802, 0.1077, 0.8795], ["O", 0.0749, 0.685, 0.8901], ["O", 0.0244, 0.4359, 0.799], ["O", 0.1734, 0.8342, 0.9607], ["O", 0.7699, 0.6367, 0.7341], ["Zn", 0.2588, 0.8282, 0.7045], ["O", 0.8347, 0.6689, 0.6286], ["Zn", 0.8665, 0.4157, 0.7079], ["O", 0.3244, 0.5492, 0.7958], ["O", 0.8935, 0.6106, 0.8307], ["O", 0.3344, 0.4956, 0.6801], ["O", 0.1707, 0.1613, 0.6763], ["O", 0.6624, 0.8301, 0.6301], ["O", 0.5081, 0.3268, 0.9125], ["O", 0.0781, 0.9497, 0.7943], ["O", 0.9674, 0.5139, 0.7455], ["Zn", 0.005, 0.6559, 0.6554], ["O", 0.6423, 0.4558, 0.7802], ["O", 0.3917, 0.5359, 0.9078], ["O", 0.0981, 0.4384, 0.8543], ["In", 0.3243, 0.3343, 0.6538], ["In", 0.6204, 0.1393, 0.7208], ["O", 0.0134, 0.5134, 0.9619], ["O", 0.0258, 0.3633, 0.6749], ["Zn", 0.3419, 0.8857, 0.824], ["In", 0.1695, 0.0242, 0.9406], ["O", 0.3308, 0.1638, 0.6287], ["Zn", 0.4898, 0.7815, 0.7346], ["O", 0.5507, 0.9569, 0.8259], ["O", 0.4983, 0.5973, 0.7389], ["Zn", 0.3501, 0.3553, 0.9322], ["Zn", 0.9491, 0.4672, 0.8352], ["O", 0.9865, 0.8238, 0.6783], ["In", 0.489, 0.6634, 0.6567], ["O", 0.3431, 0.1781, 0.9615], ["O", 0.8411, 0.4923, 0.6742], ["In", 0.4922, 0.1603, 0.6544], ["In", 0.3262, 0.4207, 0.7608], ["O", 0.0679, 0.0781, 0.7312], ["In", 0.0929, 0.2703, 0.8833], ["O", 0.7788, 0.353, 0.8578], ["O", 0.9454, 0.8433, 0.8616], ["Zn", 0.6655, 0.4934, 0.9372], ["In", 0.5691, 0.298, 0.8726], ["O", 0.3067, 0.0119, 0.9116], ["In", 0.2641, 0.1224, 0.7133], ["O", 0.6686, 0.3557, 0.7262], ["O", 0.191, 0.3457, 0.9632], ["In", 0.6622, 0.0002, 0.656], ["O", 0.684, 0.2021, 0.7701], ["In", 0.5108, 0.9083, 0.8742], ["O", 0.0895, 0.4244, 0.9104], ["In", 0.9177, 0.3096, 0.764], ["O", 0.4824, 0.8325, 0.6749], ["Zn", 0.0039, 0.8127, 0.8234], ["O", 0.588, 0.1172, 0.8897], ["In", 0.6735, 0.7089, 0.7664], ["O", 0.8558, 0.2398, 0.7226], ["Zn", 0.1484, 0.4899, 0.6438], ["O", 0.1599, 0.3247, 0.6283], ["In", 0.6752, 0.4957, 0.6511], ["Zn", 0.3266, 0.8133, 0.6489], ["O", 0.6515, 0.818, 0.9595], ["O", 0.8397, 0.6657, 0.9626], ["O", 0.9934, 0.9956, 0.6292], ["O", 0.1503, 0.4204, 0.7446], ["In", 0.0038, 0.6695, 0.9365], ["O", 0.6605, 0.3238, 0.6282], ["In", 0.2737, 0.1489, 0.8224], ["In", 0.6623, 0.5032, 0.8225], ["O", 0.3753, 0.7858, 0.906], ["O", 0.6567, 0.647, 0.6772], ["O", 0.0068, 0.8564, 0.9183], ["In", 0.6672, 0.0232, 0.7873], ["Zn", 0.0026, 0.1806, 0.6572], ["O", 0.4984, 0.3403, 0.6762], ["In", 0.8281, 0.829, 0.6544], ["O", 0.4951, 0.0027, 0.9599], ["O", 0.4124, 0.0733, 0.7362], ["Zn", 0.4856, 0.6563, 0.9417], ["O", 0.861, 0.1991, 0.9582], ["In", 0.1756, 0.6014, 0.7696], ["O", 0.3239, 0.6504, 0.6281], ["In", 0.5176, 0.2487, 0.7659], ["Zn", 0.1737, 0.4954, 0.9462], ["Zn", 0.7985, 0.5044, 0.7559], ["O", 0.1444, 0.8704, 0.73], ["O", 0.5527, 0.8142, 0.7773], ["O", 0.6403, 0.9662, 0.7285], ["O", 0.8374, 0.8903, 0.7493], ["Zn", 0.0219, 0.1928, 0.9454], ["O", 0.4832, 0.2995, 0.8342], ["Zn", 0.024, 0.0669, 0.7733], ["In", 0.8535, 0.6222, 0.8795], ["O", 0.9925, 0.5022, 0.6272], ["In", 0.825, 0.8266, 0.9409], ["O", 0.3468, 0.7318, 0.8488], ["O", 0.491, 0.9949, 0.6292], ["O", 0.1719, 0.2306, 0.8469], ["In", 0.8601, 0.0524, 0.721], ["O", 0.8864, 0.1232, 0.7826], ["O", 0.2274, 0.7778, 0.7921], ["O", 0.3303, 0.6671, 0.9613], ["In", 0.9452, 0.8258, 0.7218], ["O", 0.8321, 0.1673, 0.6308], ["O", 0.9901, 0.0074, 0.9627], ["Zn", 0.8444, 0.337, 0.6508], ["O", 0.1703, 0.6718, 0.6772], ["O", 0.3822, 0.0941, 0.7933], ["O", 0.398, 0.3128, 0.7364], ["In", 0.499, 0.1575, 0.9344], ["In", 0.1626, 0.3728, 0.8183], ["O", 0.5073, 0.4997, 0.9592], ["O", 0.8415, 0.0068, 0.6773], ["O", 0.4964, 0.4995, 0.6288], ["In", 0.5747, 0.4847, 0.7125], ["In", 0.1548, 0.9879, 0.6525], ["O", 0.6457, 0.5243, 0.8654], ["O", 0.653, 0.6811, 0.81], ["Zn", 0.3445, 0.8404, 0.9421], ["O", 0.6252, 0.8049, 0.8654], ["O", 0.659, 0.1681, 0.6769], ["O", 0.2087, 0.2514, 0.7891], ["Zn", 0.7836, 0.2043, 0.8752], ["O", 0.1556, 0.1917, 0.9172], ["O", 0.3171, 0.0073, 0.6805], ["In", 0.4952, 0.7291, 0.8198], ["Zn", 0.5623, 0.6227, 0.8861], ["O", 0.8304, 0.4916, 0.9167], ["O", 0.7228, 0.6743, 0.9109], ["Zn", 0.846, 0.3547, 0.9422], ["In", 0.2223, 0.6039, 0.8845], ["O", 0.6678, 0.326, 0.9601], ["Zn", 0.8265, 0.9194, 0.8681], ["O", 0.1659, 0.8266, 0.6297]]}, "structure_after_r2scan": {"lattice_angstrom": [[9.567, 5.524, 0.0], [-9.567, 5.524, 0.0], [0.0, 0.0, 47.544]], "sites_fractional": [["Ga", 0.9977, 0.5003, 0.5892], ["Ga", 0.1657, 0.8308, 0.5907], ["Ga", 0.9985, 0.9984, 0.5902], ["Ga", 0.164, 0.3298, 0.59], ["Ga", 0.3315, 0.6633, 0.5898], ["Ga", 0.3328, 0.1657, 0.5897], ["Ga", 0.4982, 0.4995, 0.59], ["Ga", 0.6653, 0.8323, 0.5904], ["Ga", 0.4985, 0.9992, 0.5904], ["Ga", 0.6654, 0.331, 0.5896], ["Ga", 0.8334, 0.6663, 0.5897], ["Ga", 0.8335, 0.1666, 0.5918], ["N", 0.1667, 0.6664, 0.5764], ["N", 0.332, 0.9986, 0.5768], ["N", 0.1655, 0.1644, 0.5767], ["N", 0.3313, 0.497, 0.5765], ["N", 0.4988, 0.832, 0.5771], ["N", 0.499, 0.333, 0.5767], ["N", 0.6655, 0.6664, 0.5769], ["N", 0.8319, 0.9996, 0.5773], ["N", 0.6666, 0.1647, 0.577], ["N", 0.8304, 0.4988, 0.5762], ["N", 0.0004, 0.8326, 0.5767], ["N", 0.9982, 0.3318, 0.5769], ["Ga", 0.1668, 0.667, 0.5356], ["Ga", 0.3331, 0.9996, 0.5358], ["Ga", 0.1665, 0.1664, 0.5356], ["Ga", 0.333, 0.4995, 0.5356], ["Ga", 0.5, 0.8333, 0.5359], ["Ga", 0.5, 0.3334, 0.5356], ["Ga", 0.6666, 0.6668, 0.5357], ["Ga", 0.8332, 0.0003, 0.536], ["Ga", 0.667, 0.1663, 0.5359], ["Ga", 0.8329, 0.5, 0.5354], ["Ga", 0.0004, 0.8334, 0.5357], ["Ga", 0.9995, 0.3328, 0.5358], ["N", 0.0, 0.5, 0.5221], ["N", 0.1667, 0.8333, 0.5221], ["N", 0.0, 0.0, 0.5221], ["N", 0.1667, 0.3333, 0.5221], ["N", 0.3333, 0.6667, 0.5221], ["N", 0.3333, 0.1667, 0.5221], ["N", 0.5, 0.5, 0.5221], ["N", 0.6667, 0.8333, 0.5221], ["N", 0.5, 0.0, 0.5221], ["N", 0.6667, 0.3333, 0.5221], ["N", 0.8333, 0.6667, 0.5221], ["N", 0.8333, 0.1667, 0.5221], ["Ga", 0.0, 0.5, 0.4809], ["Ga", 0.1667, 0.8333, 0.4809], ["Ga", 0.0, 0.0, 0.4809], ["Ga", 0.1667, 0.3333, 0.4809], ["Ga", 0.3333, 0.6667, 0.4809], ["Ga", 0.3333, 0.1667, 0.4809], ["Ga", 0.5, 0.5, 0.4809], ["Ga", 0.6667, 0.8333, 0.4809], ["Ga", 0.5, 0.0, 0.4809], ["Ga", 0.6667, 0.3333, 0.4809], ["Ga", 0.8333, 0.6667, 0.4809], ["Ga", 0.8333, 0.1667, 0.4809], ["N", 0.1667, 0.6667, 0.4674], ["N", 0.3333, 1.0, 0.4674], ["N", 0.1667, 0.1667, 0.4674], ["N", 0.3333, 0.5, 0.4674], ["N", 0.5, 0.8333, 0.4674], ["N", 0.5, 0.3333, 0.4674], ["N", 0.6667, 0.6667, 0.4674], ["N", 0.8333, 1.0, 0.4674], ["N", 0.6667, 0.1667, 0.4674], ["N", 0.8333, 0.5, 0.4674], ["N", 0.0, 0.8333, 0.4674], ["N", 1.0, 0.3333, 0.4674], ["Ga", 0.1667, 0.6667, 0.4263], ["Ga", 0.3333, 1.0, 0.4263], ["Ga", 0.1667, 0.1667, 0.4263], ["Ga", 0.3333, 0.5, 0.4263], ["Ga", 0.5, 0.8333, 0.4263], ["Ga", 0.5, 0.3333, 0.4263], ["Ga", 0.6667, 0.6667, 0.4263], ["Ga", 0.8333, 1.0, 0.4263], ["Ga", 0.6667, 0.1667, 0.4263], ["Ga", 0.8333, 0.5, 0.4263], ["Ga", 0.0, 0.8333, 0.4263], ["Ga", 1.0, 0.3333, 0.4263], ["N", 0.0, 0.5, 0.4128], ["N", 0.1667, 0.8333, 0.4128], ["N", 0.0, 0.0, 0.4128], ["N", 0.1667, 0.3333, 0.4128], ["N", 0.3333, 0.6667, 0.4128], ["N", 0.3333, 0.1667, 0.4128], ["N", 0.5, 0.5, 0.4128], ["N", 0.6667, 0.8333, 0.4128], ["N", 0.5, 0.0, 0.4128], ["N", 0.6667, 0.3333, 0.4128], ["N", 0.8333, 0.6667, 0.4128], ["N", 0.8333, 0.1667, 0.4128], ["Ga", 0.0, 0.5, 0.3716], ["Ga", 0.1667, 0.8333, 0.3716], ["Ga", 0.0, 0.0, 0.3716], ["Ga", 0.1667, 0.3333, 0.3716], ["Ga", 0.3333, 0.6667, 0.3716], ["Ga", 0.3333, 0.1667, 0.3716], ["Ga", 0.5, 0.5, 0.3716], ["Ga", 0.6667, 0.8333, 0.3716], ["Ga", 0.5, 0.0, 0.3716], ["Ga", 0.6667, 0.3333, 0.3716], ["Ga", 0.8333, 0.6667, 0.3716], ["Ga", 0.8333, 0.1667, 0.3716], ["N", 0.1667, 0.6667, 0.3582], ["N", 0.3333, 1.0, 0.3582], ["N", 0.1667, 0.1667, 0.3582], ["N", 0.3333, 0.5, 0.3582], ["N", 0.5, 0.8333, 0.3582], ["N", 0.5, 0.3333, 0.3582], ["N", 0.6667, 0.6667, 0.3582], ["N", 0.8333, 1.0, 0.3582], ["N", 0.6667, 0.1667, 0.3582], ["N", 0.8333, 0.5, 0.3582], ["N", 0.0, 0.8333, 0.3582], ["N", 1.0, 0.3333, 0.3582], ["H", 0.3333, 1.0, 0.3367], ["H", 0.1667, 0.1667, 0.3367], ["H", 0.3333, 0.5, 0.3367], ["H", 0.5, 0.8333, 0.3367], ["H", 0.6667, 0.6667, 0.3367], ["H", 0.6667, 0.1667, 0.3367], ["H", 0.8333, 0.5, 0.3367], ["H", 0.0, 0.8333, 0.3367], ["H", 1.0, 0.3333, 0.3367], ["Ga", 0.002, 0.5019, 0.0013], ["Ga", 0.1688, 0.8339, 0.0006], ["Ga", 0.9978, 0.0009, 0.0021], ["Ga", 0.1727, 0.3364, 0.0017], ["Ga", 0.3342, 0.6675, 0.0006], ["Ga", 0.3364, 0.1698, 0.0004], ["Ga", 0.5023, 0.5005, 0.9979], ["Ga", 0.663, 0.8325, 0.9985], ["Ga", 0.5016, 0.0024, 0.9989], ["Ga", 0.6667, 0.3324, 0.9991], ["Ga", 0.8335, 0.6658, 0.0012], ["Ga", 0.8357, 0.1708, 0.9974], ["N", 0.1683, 0.6682, 0.0141], ["N", 0.3349, 0.0016, 0.0134], ["N", 0.1678, 0.1663, 0.014], ["N", 0.3395, 0.5038, 0.0138], ["N", 0.5002, 0.8355, 0.013], ["N", 0.5028, 0.3361, 0.0132], ["N", 0.6667, 0.6679, 0.013], ["N", 0.8295, 0.0013, 0.0126], ["N", 0.6692, 0.1673, 0.0126], ["N", 0.8331, 0.4984, 0.0136], ["N", 0.0015, 0.8345, 0.0137], ["N", 0.0022, 0.3343, 0.0135], ["Ga", 0.1671, 0.6669, 0.0549], ["Ga", 0.3339, 0.0003, 0.0544], ["Ga", 0.1673, 0.1667, 0.0549], ["Ga", 0.335, 0.5009, 0.0546], ["Ga", 0.5004, 0.8341, 0.0541], ["Ga", 0.5008, 0.3344, 0.0542], ["Ga", 0.6659, 0.6667, 0.0541], ["Ga", 0.8317, 0.0003, 0.054], ["Ga", 0.6673, 0.1667, 0.0538], ["Ga", 0.8328, 0.4993, 0.0546], ["Ga", 0.0004, 0.8333, 0.0548], ["Ga", 0.9997, 0.3328, 0.0544], ["N", 0.0, 0.5, 0.0681], ["N", 0.1667, 0.8333, 0.0681], ["N", 0.0, 0.0, 0.0681], ["N", 0.1667, 0.3333, 0.0681], ["N", 0.3333, 0.6667, 0.0681], ["N", 0.3333, 0.1667, 0.0681], ["N", 0.5, 0.5, 0.0681], ["N", 0.6667, 0.8333, 0.0681], ["N", 0.5, 0.0, 0.0681], ["N", 0.6667, 0.3333, 0.0681], ["N", 0.8333, 0.6667, 0.0681], ["N", 0.8333, 0.1667, 0.0681], ["Ga", 0.0, 0.5, 0.1093], ["Ga", 0.1667, 0.8333, 0.1093], ["Ga", 0.0, 0.0, 0.1093], ["Ga", 0.1667, 0.3333, 0.1093], ["Ga", 0.3333, 0.6667, 0.1093], ["Ga", 0.3333, 0.1667, 0.1093], ["Ga", 0.5, 0.5, 0.1093], ["Ga", 0.6667, 0.8333, 0.1093], ["Ga", 0.5, 0.0, 0.1093], ["Ga", 0.6667, 0.3333, 0.1093], ["Ga", 0.8333, 0.6667, 0.1093], ["Ga", 0.8333, 0.1667, 0.1093], ["N", 0.1667, 0.6667, 0.1227], ["N", 0.3333, 1.0, 0.1227], ["N", 0.1667, 0.1667, 0.1227], ["N", 0.3333, 0.5, 0.1227], ["N", 0.5, 0.8333, 0.1227], ["N", 0.5, 0.3333, 0.1227], ["N", 0.6667, 0.6667, 0.1227], ["N", 0.8333, 1.0, 0.1227], ["N", 0.6667, 0.1667, 0.1227], ["N", 0.8333, 0.5, 0.1227], ["N", 0.0, 0.8333, 0.1227], ["N", 1.0, 0.3333, 0.1227], ["Ga", 0.1667, 0.6667, 0.1639], ["Ga", 0.3333, 1.0, 0.1639], ["Ga", 0.1667, 0.1667, 0.1639], ["Ga", 0.3333, 0.5, 0.1639], ["Ga", 0.5, 0.8333, 0.1639], ["Ga", 0.5, 0.3333, 0.1639], ["Ga", 0.6667, 0.6667, 0.1639], ["Ga", 0.8333, 1.0, 0.1639], ["Ga", 0.6667, 0.1667, 0.1639], ["Ga", 0.8333, 0.5, 0.1639], ["Ga", 0.0, 0.8333, 0.1639], ["Ga", 1.0, 0.3333, 0.1639], ["N", 0.0, 0.5, 0.1773], ["N", 0.1667, 0.8333, 0.1773], ["N", 0.0, 0.0, 0.1773], ["N", 0.1667, 0.3333, 0.1773], ["N", 0.3333, 0.6667, 0.1773], ["N", 0.3333, 0.1667, 0.1773], ["N", 0.5, 0.5, 0.1773], ["N", 0.6667, 0.8333, 0.1773], ["N", 0.5, 0.0, 0.1773], ["N", 0.6667, 0.3333, 0.1773], ["N", 0.8333, 0.6667, 0.1773], ["N", 0.8333, 0.1667, 0.1773], ["Ga", 0.0, 0.5, 0.2185], ["Ga", 0.1667, 0.8333, 0.2185], ["Ga", 0.0, 0.0, 0.2185], ["Ga", 0.1667, 0.3333, 0.2185], ["Ga", 0.3333, 0.6667, 0.2185], ["Ga", 0.3333, 0.1667, 0.2185], ["Ga", 0.5, 0.5, 0.2185], ["Ga", 0.6667, 0.8333, 0.2185], ["Ga", 0.5, 0.0, 0.2185], ["Ga", 0.6667, 0.3333, 0.2185], ["Ga", 0.8333, 0.6667, 0.2185], ["Ga", 0.8333, 0.1667, 0.2185], ["N", 0.1667, 0.6667, 0.232], ["N", 0.3333, 1.0, 0.232], ["N", 0.1667, 0.1667, 0.232], ["N", 0.3333, 0.5, 0.232], ["N", 0.5, 0.8333, 0.232], ["N", 0.5, 0.3333, 0.232], ["N", 0.6667, 0.6667, 0.232], ["N", 0.8333, 1.0, 0.232], ["N", 0.6667, 0.1667, 0.232], ["N", 0.8333, 0.5, 0.232], ["N", 0.0, 0.8333, 0.232], ["N", 1.0, 0.3333, 0.232], ["H", 0.3333, 1.0, 0.2534], ["H", 0.1667, 0.1667, 0.2534], ["H", 0.3333, 0.5, 0.2534], ["H", 0.5, 0.8333, 0.2534], ["H", 0.6667, 0.6667, 0.2534], ["H", 0.6667, 0.1667, 0.2534], ["H", 0.8333, 0.5, 0.2534], ["H", 0.0, 0.8333, 0.2534], ["H", 1.0, 0.3333, 0.2534], ["O", 0.2927, 0.7096, 0.7322], ["O", 0.2329, 0.9504, 0.8435], ["In", 0.1867, 0.519, 0.7043], ["In", 0.232, 0.9312, 0.7686], ["In", 0.1499, 0.8967, 0.8831], ["O", 0.8791, 0.0966, 0.8792], ["O", 0.0804, 0.6829, 0.8914], ["O", 0.0259, 0.4274, 0.7994], ["O", 0.171, 0.8329, 0.9611], ["O", 0.7617, 0.6193, 0.7351], ["Zn", 0.2654, 0.8368, 0.7056], ["O", 0.8345, 0.6686, 0.6287], ["Zn", 0.8664, 0.4045, 0.707], ["O", 0.3271, 0.547, 0.7968], ["O", 0.8962, 0.6045, 0.8316], ["O", 0.3377, 0.4968, 0.6812], ["O", 0.169, 0.1603, 0.6766], ["O", 0.6628, 0.8308, 0.6301], ["O", 0.5082, 0.323, 0.9123], ["O", 0.0797, 0.9467, 0.7949], ["O", 0.9676, 0.5091, 0.7459], ["Zn", 0.0083, 0.6567, 0.6557], ["O", 0.6403, 0.4439, 0.7809], ["O", 0.387, 0.5281, 0.9068], ["O", 0.0986, 0.4329, 0.855], ["In", 0.3243, 0.3348, 0.6543], ["In", 0.6209, 0.1309, 0.7211], ["O", 0.0111, 0.5119, 0.962], ["O", 0.0274, 0.369, 0.6761], ["Zn", 0.3429, 0.8822, 0.824], ["In", 0.1683, 0.0216, 0.9409], ["O", 0.3327, 0.1658, 0.6291], ["Zn", 0.4905, 0.7789, 0.7361], ["O", 0.5508, 0.9534, 0.8269], ["O", 0.4982, 0.5934, 0.7398], ["Zn", 0.3489, 0.3527, 0.9324], ["Zn", 0.9486, 0.4585, 0.8353], ["O", 0.9873, 0.8209, 0.6774], ["In", 0.4914, 0.6644, 0.6573], ["O", 0.3425, 0.1768, 0.9615], ["O", 0.8423, 0.4936, 0.6749], ["In", 0.494, 0.1618, 0.655], ["In", 0.3267, 0.4159, 0.7614], ["O", 0.0767, 0.1083, 0.7338], ["In", 0.0905, 0.2638, 0.8836], ["O", 0.7762, 0.3392, 0.8567], ["O", 0.9479, 0.837, 0.8616], ["Zn", 0.6638, 0.4919, 0.9367], ["In", 0.5723, 0.2921, 0.8728], ["O", 0.3072, 0.003, 0.9128], ["In", 0.2538, 0.1175, 0.7144], ["O", 0.6652, 0.3447, 0.7262], ["O", 0.19, 0.3436, 0.9634], ["In", 0.6641, 0.0011, 0.656], ["O", 0.6869, 0.1984, 0.7708], ["In", 0.5099, 0.9014, 0.8746], ["O", 0.0853, 0.4165, 0.911], ["In", 0.9219, 0.3034, 0.7639], ["O", 0.4848, 0.834, 0.6751], ["Zn", 0.0099, 0.8067, 0.8236], ["O", 0.5876, 0.1097, 0.8901], ["In", 0.6771, 0.7072, 0.7666], ["O", 0.8558, 0.2332, 0.7229], ["Zn", 0.1494, 0.491, 0.6443], ["O", 0.1599, 0.3254, 0.629], ["In", 0.677, 0.498, 0.6516], ["Zn", 0.3283, 0.8147, 0.6496], ["O", 0.6497, 0.8158, 0.9593], ["O", 0.8375, 0.6645, 0.9625], ["O", 0.9955, 0.9947, 0.6291], ["O", 0.1554, 0.4242, 0.7451], ["In", 0.0026, 0.668, 0.9369], ["O", 0.6623, 0.3255, 0.6287], ["In", 0.2756, 0.1443, 0.823], ["In", 0.6641, 0.4959, 0.8227], ["O", 0.3822, 0.7781, 0.9072], ["O", 0.6609, 0.65, 0.678], ["O", 0.0059, 0.8539, 0.9183], ["In", 0.6687, 0.0218, 0.7888], ["Zn", 0.0031, 0.184, 0.6583], ["O", 0.4996, 0.3418, 0.6764], ["In", 0.8297, 0.8308, 0.6538], ["O", 0.4938, 0.001, 0.9602], ["O", 0.4098, 0.0613, 0.7366], ["Zn", 0.4814, 0.6567, 0.9405], ["O", 0.8602, 0.198, 0.9583], ["In", 0.1755, 0.5972, 0.7706], ["O", 0.3251, 0.6513, 0.6288], ["In", 0.5158, 0.2383, 0.7662], ["Zn", 0.1703, 0.4925, 0.9467], ["Zn", 0.7929, 0.4861, 0.7561], ["O", 0.1406, 0.8811, 0.7293], ["O", 0.5585, 0.8126, 0.7785], ["O", 0.6444, 0.9603, 0.7292], ["O", 0.8464, 0.8798, 0.7472], ["Zn", 0.0212, 0.1918, 0.9454], ["O", 0.4841, 0.2926, 0.8346], ["Zn", 0.029, 0.0659, 0.774], ["In", 0.8564, 0.6206, 0.8795], ["O", 0.9943, 0.5036, 0.6276], ["In", 0.8233, 0.8255, 0.9407], ["O", 0.3459, 0.727, 0.8495], ["O", 0.4929, 0.9969, 0.6295], ["O", 0.1776, 0.2287, 0.848], ["In", 0.8653, 0.0472, 0.7214], ["O", 0.8861, 0.1156, 0.783], ["O", 0.2192, 0.7717, 0.793], ["O", 0.3278, 0.6654, 0.9614], ["In", 0.9323, 0.7945, 0.7197], ["O", 0.834, 0.1689, 0.6311], ["O", 0.9887, 0.0055, 0.9627], ["Zn", 0.8437, 0.3387, 0.6503], ["O", 0.1741, 0.6775, 0.6785], ["O", 0.3818, 0.0842, 0.794], ["O", 0.3974, 0.3057, 0.7373], ["In", 0.4995, 0.1562, 0.9349], ["In", 0.1674, 0.3705, 0.8193], ["O", 0.506, 0.4999, 0.9587], ["O", 0.8432, 0.0068, 0.6773], ["O", 0.4972, 0.5005, 0.6294], ["In", 0.5702, 0.4759, 0.7132], ["In", 0.1575, 0.9896, 0.6524], ["O", 0.6479, 0.5176, 0.8657], ["O", 0.6548, 0.6735, 0.81], ["Zn", 0.3422, 0.8406, 0.9417], ["O", 0.6221, 0.7953, 0.8647], ["O", 0.66, 0.1671, 0.6773], ["O", 0.2153, 0.2504, 0.7905], ["Zn", 0.7801, 0.1903, 0.874], ["O", 0.1554, 0.1877, 0.9174], ["O", 0.3182, 0.0109, 0.681], ["In", 0.4988, 0.7247, 0.8208], ["Zn", 0.5596, 0.6119, 0.8858], ["O", 0.8294, 0.4907, 0.9163], ["O", 0.7225, 0.6758, 0.9102], ["Zn", 0.8456, 0.3532, 0.9419], ["In", 0.2237, 0.5976, 0.8853], ["O", 0.6676, 0.3255, 0.96], ["Zn", 0.8238, 0.9068, 0.8682], ["O", 0.1683, 0.8275, 0.63]]}, "definitions": "The barrier for holes is the channel's valence edge less the insulator's, and that for electrons is the insulator's conduction edge less the channel's. By our own rule, the glass's valence edge passes over one filled level for every 20 anions, which in oxides usually puts it 0.2 to 0.7 eV under the highest, and with nitrogen can put it further. Its conduction edge passes over up to as many empty levels that are spread over fewer than ten atoms.", "run_times": ["r²SCAN and HSE06 on the channel's crystal (4 atoms): 11 s on 16 vCPUs (Intel Xeon).", "melt, quench and vibrations of the glass with PET-MAD, 6 runs (122 atoms): 1,154 to 4,194 s each on 4 vCPUs (AMD EPYC, Intel Xeon).", "r²SCAN relaxation of the glass in the DFT code, 6 runs (122 atoms): 116 to 1,095 s each on 16 vCPUs (AMD EPYC, Intel Xeon).", "levels of the glass in the DFT code, once with HSE06 and twice with dielectric-dependent PBE0, 6 runs (122 atoms): 378 to 1,961 s each on 16 vCPUs (AMD EPYC, Intel Xeon).", "melt and quench of the insulator on the channel with PET-MAD, 10 runs (308 atoms): 1,093 to 2,309 s each on 16 vCPUs (AMD EPYC, Intel Xeon).", "r²SCAN relaxation of the stack in the DFT code, 10 runs (398 atoms): 388 to 979 s each on 16 vCPUs (AMD EPYC, Intel Xeon)."]}